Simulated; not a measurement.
{"formula": "Hf3Ti3NiSb2", "space_group": "P-62m", "property": "Bader charges", "method": {"name": "r²SCAN, with Bader's analysis of the density", "program": "our DFT code", "known_error": "In our tests on over 100 crystals, our DFT code's and VASP's mean charges of an element differed by 0.01 e in the median, and by about 0.3 e at most, in perchlorates, where our DFT code's match a calculation with all the electrons."}, "notes": ["A Bader charge is not an oxidation state: in a salt it's usually smaller, and in an alloy it also counts how the atoms share the space.", "Our own script averages the atoms' charges, and gives any maximum of the density on a bond between two like atoms of a non-metal or metalloid to those atoms.", "Electrons between the atoms, as in an electride, count as an atom's unless the density has a maximum there.", "The values leave out spin–orbit coupling.", "The remaining notes are on the crystal's structure and ground state.", "A non-collinear magnetic order, of which none was calculated, may be lower."], "caution": "The crystal's structure or ground state is in some doubt; see the notes after the results.", "structure": {"cell": {"a": 7.549, "c": 3.504}, "sites": [["Hf", "3f", 0.2438, 0, 0], ["Ti", "3g", 0.6004, 0, 0.5], ["Ni", "1b", 0, 0, 0.5], ["Sb", "2c", "1/3", "2/3", 0]], "relaxed_in": "r²SCAN", "starting_structure": "a calculated one from the Open Quantum Materials Database"}, "values": {"mean_charges_e": {"Hf": 1.02, "Ti": 0.94, "Ni": -2.29, "Sb": -1.79}, "mean_basin_volumes_Å3": {"Hf": 17.2, "Ti": 13.7, "Ni": 20.9, "Sb": 29.7}}, "ground_state": {"method": "r²SCAN", "program": "our DFT code", "energy_above_hull_meV_per_atom": 35, "magnetic_order": "antiferromagnetic"}, "notes_on_the_results": {"notes": ["The remaining notes are on the crystal's structure and ground state.", "Only some starts reach its moments, and DFT often gives such a metal moments that the real one lacks, so this one's may not be real.", "In its magnetic order, a distortion strains the crystal by up to 0.4% and shifts atoms by up to 0.01 Å, which is averaged out in the structure that is given."]}, "run_times": {"this_property": ["Our DFT code, r²SCAN single point with Bader charges (18 atoms, 512 k-points, spin-polarised): 3.6 min on 16 vCPUs (AMD EPYC)."]}}